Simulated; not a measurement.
{"formula": "Y4CoPd3", "space_group": "P4/mmm", "property": "relaxed structure and formation energy", "method": {"name": "r²SCAN", "program": "dft", "known_error": "On magnetic metals in our tests, it missed measured formation enthalpies by 0.08 eV per atom and volumes by 2% on average. Its competing phases and elements may have used any of our builds. Put on one zero, their energies agreed within 0.13 meV per atom in nine of ten, but about one magnetic run in fifty ended in another state."}, "notes": ["A learned potential took the relaxation's first steps, and DFT finished it. No distortion of lower symmetry was looked for, except any that an order of spins or orbitals brings, so the crystal may be unstable against one.", "The hull is built from a list of measured and predicted phases of these elements, in the same method. Most of those were relaxed by a learned potential and then loosely by DFT, which in a few left the potential's cell as it was.", "In our tests the cohesive energies of 22 transition metals missed by 0.4 eV per atom on average, and a compound carries its elements' errors in proportion.", "The states at the Fermi level are averaged over about 0.1 eV.", "A label such as Y1 counts that element's sites, in the structure's order.", "The formation energy is relative to hcp Y (ferromagnetic in r²SCAN, unlike the real metal; the moments lower that metal by about 40 meV per Y atom), ferromagnetic fcc Co (lower in r²SCAN than its usual form) and fcc Pd (ferromagnetic in r²SCAN, unlike the real metal; the moments lower that metal by about 10 meV per Pd atom).", "Our list of phases has no other structure of this formula, so none was compared.", "r²SCAN puts the magnetic metals Cr, Fe and Co too low in energy beside many of their compounds, so one that has been made can seem unstable, most of all where that element is among its competing phases. In our tests, the formation energies of CoSb, Co₂P, Zr₂Co, HfCo₂, FeGe, FeSi and Cr₃Si lay about 0.1 to 0.2 eV per atom above measured ones, but those of Pt's alloys with Cr or Fe (CrPt₃, FePt, FePt₃ and Fe₃Pt) lay about as far below.", "r²SCAN can give a metal moments that are too large, or that the real one lacks, and can choose the wrong order."], "values": {"formation_energy_eV_per_atom": -0.694, "energy_above_hull_meV_per_atom": 26, "cohesive_energy_eV_per_atom": 4.88, "band_gap_eV": 0.0, "states_at_fermi_level_per_eV_per_atom": 0.56, "unenhanced_sommerfeld_coefficient_mJ_per_K2_per_mol_of_atoms": 1.32, "density_g_per_cm3": 7.26, "volume_Å3_per_atom": 20.98, "magnetic_order": "antiferromagnetic", "kind_of_order_is_decided_in_this_method": true, "net_moment_μB_per_formula_unit": 0.0, "dimensions_of_bonding": 3, "is_polar": false, "nearest_neighbours_Å": {"Y–Co": 2.96, "Y–Pd": 3.0}, "neighbours": {"Y1": "4 Co at 2.96 Å, 4 Pd at 3.05 Å and 6 Y (1 at 3.31, 4 at 3.48 and 1 at 3.52 Å)", "Y2": "8 Pd (4 at 3.00 and 4 at 3.02 Å) and 6 Y (4 at 3.48 and 2 at 3.52 Å)", "Co": "8 Y at 2.96 Å and 2 Pd at 3.45 Å", "Pd1": "8 Y at 3.02 Å and 6 Pd (4 at 3.48 and 2 at 3.49 Å)", "Pd2": "8 Y (4 at 3.00 and 4 at 3.05 Å), 1 Co at 3.45 Å and 5 Pd (4 at 3.48 and 1 at 3.49 Å)"}, "shortest_distances_of_other_pairs_Å": {"Co–Co": 3.48}, "lowest_mixture_of_other_formulas": [{"formula": "YPd", "space_group": "Cmcm", "share_of_atoms": 0.75, "formation_energy_eV_per_atom": -0.921, "structure_is_from": "the Materials Project"}, {"formula": "YCo", "space_group": "R-3m", "share_of_atoms": 0.25, "formation_energy_eV_per_atom": -0.116, "structure_is_from": "the Materials Project"}], "energy_above_that_mixture_meV_per_atom": 26}, "structure": {"cell": {"a": 3.477, "c": 13.883}, "sites": [["Y", "2g", 0, 0, 0.1193], ["Y", "2g", 0, 0, 0.3731], ["Co", "1c", 0.5, 0.5, 0], ["Pd", "1d", 0.5, 0.5, 0.5], ["Pd", "2h", 0.5, 0.5, 0.2488]], "relaxed_in": "r²SCAN", "before_relaxation": {"source": "a calculated one from the Alexandria database", "space_group": "P4/mmm", "cell": {"a": 3.448, "c": 14.188}, "sites": [["Y", "2g", 0, 0, 0.1165], ["Y", "2g", 0, 0, 0.3722], ["Co", "1c", 0.5, 0.5, 0], ["Pd", "1d", 0.5, 0.5, 0.5], ["Pd", "2h", 0.5, 0.5, 0.2468]]}}, "run_times": {"relaxation_and_ground_state": ["The learned potential PET-OMat, first guess at the structure, which DFT may not use (8 atoms): 9 s on 4 vCPUs (AMD EPYC).", "r²SCAN single point, 9 runs: from 13 s (8 atoms, 50 k-points, spin-polarised) to 58 s (16 atoms, 98 k-points, spin-polarised, light settings) on 4 vCPUs (Intel Xeon), summing to 4.8 min.", "r²SCAN single point, 4 runs (spin-polarised): from 18 s (16 atoms, 128 k-points, light settings) to 40 s (32 atoms, 64 k-points, light settings) on 16 vCPUs (AMD EPYC), summing to 1.7 min.", "r²SCAN relaxation, 2 runs (spin-polarised, 4 steps): 10 s (8 atoms, 256 k-points) and 18 s (16 atoms, 128 k-points) on 16 vCPUs (AMD EPYC).", "r²SCAN single point with band energies (16 atoms, 256 k-points, bands at 100 k-points, spin-polarised): 39 s on 16 vCPUs (AMD EPYC).", "Together these used 64 vCPU-minutes."]}}